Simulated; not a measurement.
{"formula": "AuZnGa2", "space_group": "P2_1/m", "property": "electric field gradients and quadrupole couplings", "method": {"name": "r²SCAN", "program": "dft", "known_error": "These runs use's own PAW data, which differ from the ground state's."}, "notes": ["The gradients are for atoms at rest. Vzz is the tensor's principal value of largest size. A coupling is the size of eQVzz/h, for the isotope's tabulated quadrupole moment Q (Stone, IAEA, INDC(NDS)-0833, 2021).", "Spin–orbit coupling is left out, which can move the gradients at and beside Au. In our tests it moved some heavy elements' by next to nothing, and Bi's in Bi₂Se₃ by over half."], "caution": "Some of these results are doubtful; see the notes after them.", "values": {"sites": {"Au": {"Vzz_1e21_V_per_m2": 6.68, "asymmetry": 0.41, "Vzz_axis": "at 87° to its shortest bond (to Zn)", "isotope": "197Au", "quadrupole_coupling_size_MHz": 88.4, "highest_NQR_line_MHz": 45.4}, "Zn": {"Vzz_1e21_V_per_m2": 6.41, "asymmetry": 0.98, "isotope": "67Zn", "quadrupole_coupling_size_MHz": 18.9, "highest_NQR_line_MHz": 5.01}, "Ga": {"Vzz_1e21_V_per_m2": 2.44, "asymmetry": 0.6, "isotope": "69Ga", "quadrupole_coupling_size_MHz": 10.1, "highest_NQR_line_MHz": 5.35}}}, "structure": {"cell": {"a": 3.947, "b": 7.923, "c": 4.75, "beta": 110.68}, "sites": [["Au", "2e", 0.1888, 0.25, 0.4107], ["Zn", "2e", 0.8726, 0.25, 0.8339], ["Ga", "4f", 0.3586, 0.5377, 0.7266]], "relaxed_in": "r²SCAN", "starting_structure": "a calculated one from the Alexandria database"}, "ground_state": {"method": "r²SCAN", "program": "dft", "energy_above_hull_meV_per_atom": 68, "magnetic_order": "none"}, "notes_on_the_results": {"notes": ["By Löwdin's projections in the DFT code, Au's d orbitals hold 9.56 electrons, and dxy + dx²−y² − (dxz + dyz)/2 − dz² is +0.01, with z along the axis of Vzz. These counts move charge from anions to cations, so they compare only between sites with like neighbours, and to about 0.03 electron. A positive imbalance makes Vzz more positive, but uneven p orbitals, which aren't counted, often outweigh it.", "The gradient at Au is less sure than the known error says. Those of linear gold(I) were 11 to 38% too small, and those of square-planar gold(III) up to 1.9 mm/s off, most of all where the measured one is near zero.", "At Zn and Ga, a coarser mesh of k-points may change the gradient by up to a quarter, or by 0.04 × 10²¹ V/m² where it is small.", "Where the asymmetry is near 1, Vzz's sign and axis say little."]}, "run_times": {"this_property": ["r²SCAN single point with electric field gradients (8 atoms, 2,856 k-points): 59 s on 16 vCPUs (Intel Xeon).", "r²SCAN single point with electric field gradients on a coarser k-mesh as a check (8 atoms, 1,404 k-points): 1.8 min on 4 vCPUs (Intel Xeon).", "r²SCAN single point (8 atoms, 660 k-points): 16 s on 16 vCPUs (AMD EPYC).", "Together these used 27 vCPU-minutes."]}}